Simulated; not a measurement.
{"material": "amorphous SiO₂/largely crystalline HfO₂ with an oxide layer of 50% Ba and 50% Dy", "family": "dipole layers between amorphous silica and largely crystalline hafnia", "design": {"dopant": "Dy", "codopant": "Ba", "share": 50}, "added_cations_1e14_per_cm2": {"Ba": 3.63, "Dy": 3.63}, "method": "Learned potentials made this structure. NEP89 quenched the two films, and PET-MAD relaxed them, and then, with every mass set to 25 u, melted the middle of the stack at 5000 K, held it at 3200 K for 4.5 ps, cooled it to 1400 K in 9 ps and then to 100 K, and relaxed it. r²SCAN in our DFT code at 500 eV (PAW, Γ point, dipole correction) then relaxed it for up to 12 steps, towards 0.12 eV/Å. Atoms tagged 0 stayed where the potentials put them, and those tagged 2 moved as one body. The undoped stacks' and crystalline oxides' values were calculated beforehand in our DFT code, with the same PAW files. A threshold shift is the vacuum step of a blank, which is the same stack with a layer of HfO₂, less this stack's. The learned potential is poor for open 4f shells, so it melted Y in place of Dy, and only the DFT relaxation tells the two apart. There Dy is trivalent, with its 4f electrons held in the core, so their levels are left out of the gap.", "check_against_measurements": "This method missed its check: for six elements, differences between mean shifts were 0.32 V off, where 0.25 was allowed and predicting no change gives 0.44. That supports a large change's direction, and not its size. The other quantities are unchecked. No measured shift was compared for Ba. Measured with Dy alone, in other stacks: about −0.25 V from a 1 nm cap, of which an unknown share reached the interface (Van Elshocht et al., Journal of Vacuum Science and Technology B 27, 209, 2009).", "limits": "There is no silicon channel, gate metal or fixed charge, and the layer was put at the interface by hand. The potentials have no explicit long-range electrostatics. PET-MAD's energies favour large dipoles more than r²SCAN's do, so it probably exaggerates differences between layers. The slab's free faces can set its gap. The melt's height is fixed by an assumed volume for each oxide, which the added thickness mostly repeats.", "note": "This is one small glass. Its step scatters from glass to glass by 0.6 to 1.2 V, depending on the layer, so only the mean of many is a prediction. A state's shares are as our DFT code divides it among the atoms, and another division would give other shares.", "caution": "Some of these results are doubtful; see the notes after them.", "zero_of_the_shifts": "The blank only adds HfO₂ to HfO₂, which should shift nothing, yet its vacuum step lies 0.26 ± 0.05 V from that of the stack with no layer, for an unknown cause. So the zero of these shifts is unsure by about that much, and those from the blank were mostly more negative than the measured ones.", "threshold_shift_of_all_cells_V": {"mean": -0.98, "standard_error": 0.08, "cells": 128, "mean_from_the_stack_with_no_layer": -0.715}, "r2SCAN": {"vacuum_step_hafnia_less_silica_eV": -0.901, "slab_gap_eV": 4.008, "highest_filled_state_shares": {"O": 0.96, "Si": 0.02, "Hf": 0.01, "Ba": 0.0, "Dy": 0.01}, "lowest_empty_state_shares": {"O": 0.49, "Si": 0.06, "Hf": 0.06, "Ba": 0.38, "Dy": 0.01}, "threshold_shift_V": -0.527, "largest_force_left_eV_per_angstrom": 0.069, "dopants": {"Ba": {"effective_coordination_number": 6.66, "oxygen_bond_angstrom": 2.822, "share_of_its_oxygens_on_Si": 0.59, "share_of_its_oxygens_on_Hf": 0.52}, "Dy": {"effective_coordination_number": 5.14, "oxygen_bond_angstrom": 2.245, "share_of_its_oxygens_on_Si": 0.47, "share_of_its_oxygens_on_Hf": 0.47}}, "Si_O_Si_bridges": 42, "oxygens_on_one_Si": 13, "O_O_bonds": 0}, "structure_from_the_learned_potentials": {"cell_angstrom": [10.5, 10.5, 29.0], "elements": "O Si Si Si O O O Si O O O Si Si O Si O Si Si Si O Si O O Si O O O Si Si O O O O O Si O O Si O O Si O O O O Si O O Si O O O O Si O Si O O O Si Si O O Si O O O O O O O O O O O O O O O Hf O O O Hf O O O Hf O O Hf O Hf O O O O Hf O O O Hf O O Hf O O Hf Hf Hf O O O Hf O Hf O O O O O Hf Hf Hf Hf O O O Hf Hf O O Hf O O O Hf Hf Hf O Hf O O O Ba Ba O O O O O Dy Ba O O O Dy O Dy Ba O Dy", "tags": "001111000001101110010001101001100011101001111100110101001111100011011110122121111112121212212111211222211221211221212212121221111222122211212221111111111111111111", "positions_angstrom": [[3.377, 3.662, 5.7], [4.443, 4.417, 6.683], [6.896, 6.089, 8.918], [1.991, 0.4, 13.776], [10.275, 8.518, 12.094], [0.11, 6.147, 11.21], [4.053, 10.207, 8.148], [3.452, 9.07, 7.145], [10.32, 10.194, 5.513], [0.429, 7.787, 6.796], [9.6, 4.135, 7.011], [2.929, 7.954, 13.336], [4.821, 0.5, 9.344], [0.727, 4.237, 5.056], [4.273, 1.885, 15.387], [3.602, 0.698, 10.433], [0.904, 7.824, 11.127], [1.226, 7.245, 8.145], [0.24, 4.218, 8.13], [4.684, 5.08, 16.814], [5.361, 7.169, 6.628], [0.87, 9.965, 7.968], [9.397, 2.346, 5.022], [8.827, 8.919, 12.633], [0.953, 1.172, 9.809], [4.699, 8.564, 6.241], [1.826, 9.292, 10.873], [9.644, 3.925, 5.424], [10.428, 0.563, 8.643], [2.124, 7.22, 12.111], [9.018, 0.065, 9.343], [4.219, 6.012, 6.561], [7.773, 5.666, 7.655], [6.551, 6.678, 5.636], [2.042, 0.339, 10.785], [5.625, 2.686, 14.93], [10.026, 4.121, 9.59], [0.819, 9.331, 6.468], [3.397, 0.998, 14.268], [2.749, 7.837, 7.983], [1.814, 3.294, 5.902], [8.076, 6.249, 10.094], [1.736, 1.042, 12.266], [2.029, 9.283, 13.8], [3.15, 3.055, 15.725], [4.73, 4.625, 12.127], [6.019, 4.172, 6.291], [0.948, 5.666, 8.241], [7.688, 0.045, 10.355], [7.628, 1.408, 11.173], [9.992, 1.498, 7.39], [9.02, 10.249, 13.555], [1.41, 1.772, 5.492], [5.043, 3.554, 9.428], [2.364, 9.515, 6.017], [7.235, 5.285, 6.146], [4.262, 3.616, 10.861], [5.399, 2.014, 9.092], [0.593, 7.789, 9.507], [9.484, 0.709, 14.771], [9.339, 5.298, 10.678], [4.112, 3.984, 8.208], [5.928, 7.349, 8.156], [10.37, 1.303, 5.808], [6.187, 4.704, 9.436], [8.981, 4.304, 11.883], [1.483, 3.366, 7.5], [7.836, 9.261, 11.384], [6.211, 10.216, 9.686], [8.983, 2.22, 14.461], [6.203, 4.277, 12.68], [8.346, 4.826, 5.029], [8.637, 1.493, 20.222], [3.374, 5.458, 22.16], [10.373, 0.207, 22.157], [8.584, 4.031, 20.017], [6.873, 7.986, 21.97], [8.579, 9.358, 19.794], [2.761, 6.962, 14.63], [3.39, 8.269, 19.845], [5.06, 6.863, 20.35], [1.594, 1.807, 20.309], [3.258, 9.621, 18.203], [10.374, 3.984, 23.546], [1.645, 9.449, 20.237], [8.622, 2.691, 23.917], [0.289, 4.34, 18.65], [1.624, 1.321, 22.44], [3.297, 1.616, 18.409], [5.123, 7.943, 23.925], [3.374, 3.983, 23.543], [6.648, 6.85, 18.294], [5.125, 1.32, 22.44], [3.044, 4.53, 19.038], [1.6, 6.865, 20.228], [9.012, 0.184, 16.211], [3.372, 2.732, 21.956], [8.601, 0.226, 18.26], [5.173, 1.536, 20.233], [1.628, 5.131, 23.977], [3.374, 0.205, 22.154], [8.624, 6.576, 22.457], [1.623, 2.69, 23.91], [8.654, 6.913, 20.271], [1.674, 5.829, 18.345], [8.624, 10.387, 23.974], [10.374, 5.46, 22.164], [6.84, 8.233, 19.747], [10.373, 9.24, 23.552], [1.641, 0.293, 18.77], [10.442, 6.998, 18.118], [5.124, 2.689, 23.912], [10.366, 2.736, 21.959], [3.504, 5.08, 15.21], [5.124, 5.13, 23.975], [10.349, 8.228, 19.793], [10.365, 7.987, 21.971], [8.621, 7.944, 23.932], [3.471, 6.986, 18.254], [6.872, 2.734, 21.957], [6.757, 4.252, 18.147], [8.623, 1.324, 22.442], [6.922, 2.913, 19.772], [5.126, 6.572, 22.453], [6.875, 3.983, 23.545], [6.939, 1.557, 18.259], [5.118, 9.382, 19.934], [6.765, 9.561, 18.017], [5.143, 0.396, 18.433], [3.374, 9.239, 23.549], [6.876, 5.459, 22.162], [1.625, 10.386, 23.971], [10.209, 2.836, 19.874], [5.123, 10.386, 23.972], [1.621, 7.944, 23.924], [8.626, 5.132, 23.978], [5.069, 5.508, 18.744], [3.519, 2.853, 19.921], [6.874, 9.238, 23.551], [5.228, 4.037, 20.144], [1.624, 6.573, 22.454], [6.875, 0.206, 22.157], [3.372, 7.984, 21.968], [0.038, 9.633, 18.257], [1.557, 3.829, 11.548], [0.41, 3.185, 16.212], [4.476, 8.408, 13.284], [4.758, 0.707, 16.428], [5.49, 6.034, 14.705], [3.508, 4.419, 13.21], [8.714, 5.2, 16.196], [8.638, 5.568, 18.434], [10.284, 7.147, 15.331], [0.684, 0.814, 14.704], [10.405, 1.627, 18.256], [8.178, 7.752, 13.528], [6.633, 4.436, 15.885], [4.806, 6.112, 11.544], [7.728, 2.793, 12.724], [4.772, 8.344, 16.161], [1.756, 5.39, 16.353], [6.131, 7.041, 12.907]]}, "structure_after_r2SCAN": {"cell_angstrom": [10.5, 10.5, 29.0], "elements": "O Si Si Si O O O Si O O O Si Si O Si O Si Si Si O Si O O Si O O O Si Si O O O O O Si O O Si O O Si O O O O Si O O Si O O O O Si O Si O O O Si Si O O Si O O O O O O O O O O O O O O O Hf O O O Hf O O O Hf O O Hf O Hf O O O O Hf O O O Hf O O Hf O O Hf Hf Hf O O O Hf O Hf O O O O O Hf Hf Hf Hf O O O Hf Hf O O Hf O O O Hf Hf Hf O Hf O O O Ba Ba O O O O O Dy Ba O O O Dy O Dy Ba O Dy", "tags": "001111000001101110010001101001100011101001111100110101001111100011011110122121111112121212212111211222211221211221212212121221111222122211212221111111111111111111", "positions_angstrom": [[3.377, 3.662, 5.7], [4.443, 4.417, 6.683], [6.893, 6.094, 8.919], [2.162, 0.681, 13.647], [10.224, 8.457, 12.157], [0.128, 6.18, 11.189], [4.053, 10.207, 8.148], [3.452, 9.07, 7.145], [10.32, 10.194, 5.513], [0.429, 7.787, 6.796], [9.6, 4.135, 7.011], [3.057, 8.22, 13.171], [4.832, 0.496, 9.33], [0.727, 4.237, 5.056], [4.535, 2.199, 15.092], [3.618, 0.684, 10.416], [0.872, 7.89, 11.122], [1.226, 7.245, 8.145], [0.24, 4.218, 8.13], [4.915, 5.416, 16.583], [5.361, 7.169, 6.628], [0.87, 9.965, 7.968], [9.397, 2.346, 5.022], [8.852, 9.114, 12.657], [0.974, 1.263, 9.725], [4.699, 8.564, 6.241], [1.648, 9.439, 10.868], [9.644, 3.925, 5.424], [10.428, 0.563, 8.643], [2.151, 7.384, 12.074], [9.028, 0.108, 9.375], [4.219, 6.012, 6.561], [7.773, 5.666, 7.655], [6.551, 6.678, 5.636], [2.029, 0.446, 10.723], [5.926, 2.918, 14.55], [10.013, 4.152, 9.586], [0.819, 9.331, 6.468], [3.599, 1.291, 14.028], [2.749, 7.837, 7.983], [1.814, 3.294, 5.902], [8.06, 6.288, 10.109], [1.796, 1.267, 12.148], [2.195, 9.569, 13.648], [3.462, 3.392, 15.438], [4.812, 4.902, 11.892], [6.019, 4.172, 6.291], [0.948, 5.666, 8.241], [7.676, 0.136, 10.353], [7.554, 1.508, 11.143], [9.992, 1.498, 7.39], [9.255, 10.512, 13.38], [1.41, 1.772, 5.492], [5.087, 3.546, 9.386], [2.364, 9.515, 6.017], [7.235, 5.285, 6.146], [4.332, 3.695, 10.824], [5.396, 2.002, 9.049], [0.592, 7.812, 9.498], [9.676, 1.002, 14.594], [9.339, 5.32, 10.681], [4.112, 3.984, 8.208], [5.928, 7.349, 8.156], [10.37, 1.303, 5.808], [6.263, 4.646, 9.362], [8.986, 4.348, 11.893], [1.483, 3.366, 7.5], [7.84, 9.37, 11.407], [6.23, 10.229, 9.664], [9.14, 2.489, 14.268], [6.305, 4.663, 12.452], [8.346, 4.826, 5.029], [8.849, 1.9, 19.966], [3.589, 5.884, 21.897], [10.588, 0.634, 21.894], [8.794, 4.429, 19.766], [7.088, 8.412, 21.707], [8.792, 9.76, 19.559], [2.995, 7.342, 14.536], [3.604, 8.672, 19.575], [5.278, 7.274, 20.085], [1.809, 2.214, 20.032], [3.476, 10.02, 17.949], [10.589, 4.41, 23.283], [1.868, 9.865, 19.979], [8.837, 3.117, 23.654], [0.494, 4.753, 18.416], [1.838, 1.747, 22.177], [3.528, 2.023, 18.136], [5.338, 8.369, 23.662], [3.589, 4.409, 23.28], [6.869, 7.245, 18.025], [5.34, 1.746, 22.177], [3.251, 4.943, 18.816], [1.816, 7.278, 19.963], [9.173, 0.454, 16.006], [3.587, 3.158, 21.694], [8.805, 0.619, 18.045], [5.387, 1.943, 19.972], [1.842, 5.557, 23.714], [3.588, 0.631, 21.891], [8.838, 7.002, 22.194], [1.838, 3.116, 23.648], [8.87, 7.321, 20.009], [1.89, 6.224, 18.093], [8.839, 10.813, 23.711], [10.589, 5.886, 21.901], [7.054, 8.629, 19.489], [10.588, 9.666, 23.29], [1.863, 0.689, 18.506], [10.659, 7.398, 17.859], [5.338, 3.116, 23.649], [10.581, 3.162, 21.696], [3.705, 5.444, 15.005], [5.339, 5.556, 23.712], [10.567, 8.631, 19.538], [10.58, 8.413, 21.708], [8.836, 8.37, 23.669], [3.692, 7.379, 17.981], [7.087, 3.16, 21.694], [6.982, 4.647, 17.89], [8.838, 1.75, 22.18], [7.131, 3.312, 19.513], [5.341, 6.998, 22.19], [7.09, 4.409, 23.282], [7.15, 1.951, 17.999], [5.33, 9.787, 19.682], [6.979, 9.944, 17.78], [5.351, 0.786, 18.187], [3.589, 9.665, 23.286], [7.09, 5.885, 21.899], [1.84, 10.812, 23.708], [10.421, 3.236, 19.614], [5.337, 10.812, 23.709], [1.836, 8.37, 23.661], [8.84, 5.558, 23.715], [5.283, 5.906, 18.496], [3.731, 3.253, 19.656], [7.089, 9.664, 23.288], [5.444, 4.438, 19.88], [1.839, 6.999, 22.191], [7.089, 0.632, 21.894], [3.586, 8.41, 21.706], [0.253, 10.038, 18.023], [1.624, 3.971, 11.504], [0.527, 3.592, 15.962], [4.595, 8.621, 12.927], [5.015, 1.058, 16.159], [5.657, 6.348, 14.45], [3.613, 4.81, 13.012], [8.923, 5.524, 15.965], [8.855, 5.954, 18.199], [10.472, 7.553, 15.166], [0.88, 1.119, 14.597], [10.583, 2.037, 17.982], [8.111, 8.106, 13.658], [6.854, 4.8, 15.65], [4.887, 6.326, 11.165], [7.582, 2.915, 12.716], [5.172, 8.7, 15.875], [1.945, 5.702, 16.127], [6.258, 7.262, 12.578]]}, "notes_on_the_results": {"known_limit": "Where our DFT code holds a lanthanide's 4f shell in the core, it uses pslibrary's PAW files with an added f projector. That projector was set by agreement with VASP, so a repeat in VASP isn't wholly independent. "}, "run_times": ["melt and quench of 2 cells with the learned potential PET-MAD, 64 runs (162 atoms): 2,044 to 5,319 s each on 4 vCPUs (AMD EPYC, Intel Xeon).", "r²SCAN relaxation in our DFT code, 128 runs (162 atoms): 120 to 1,355 s each on 16 vCPUs (AMD EPYC, Intel Xeon).", "HSE06 single point in our DFT code, 4 runs (162 atoms): 487 to 841 s each on 16 vCPUs (AMD EPYC)."]}